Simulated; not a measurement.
{"formula": "BaPdTe", "space_group": "I4_1md", "property": "point defect", "of": {"defect": "As on Te's site"}, "method": {"name": "r²SCAN+rVV10 supercell at one k-point, searched from several starting structures in PBEsol, corrected for its size, and set against HSE06's band edges", "program": "VASP 6.6.1, with our DFT code for the band edges and the permittivity, and pydefect 0.10.1 for the correction", "known_error": "Twenty-four acceptors' levels were 0.26 eV from measured ones on average, and mostly too deep; formation energies were 0.5 eV off for Schottky and Frenkel pairs, nearly all in halides, and a like calculation of neutral oxygen vacancies was 0.8 eV off."}, "notes": ["Charges from +1 to −1 were calculated, in a supercell of 54 atoms whose images lie 12.8 Å apart. There, at one mean-value k-point, away from Γ, VASP relaxed eight defect structures with PBEsol, and then, with r²SCAN+rVV10, the best at each charge that the defect held. A relaxation stops, often at its first step in the second functional, once it is predicted to gain under 4 meV more in the first or 8 meV in the second, and that gain is counted. One that runs out of steps may have up to 50 meV left. The size correction (after Kumagai and Oba) uses a static permittivity of 16.5 to 17.1 by axis.", "This method has missed carriers that trap themselves on low-spin Co in its oxides, so it may miss one on Pd here, and a level near a band edge may in truth be deeper.", "Only the nearest neighbours are listed, so longer bonds may be left out.", "The remaining notes are on the crystal's structure and ground state.", "Without spin–orbit coupling, a narrow gap in r²SCAN+rVV10 of a compound of Sb, Te, Hg or Tl can be too wide as well as too narrow."], "caution": "Some of these results are doubtful; see the notes after them.", "structure": {"cell": {"a": 4.625, "c": 16.292}, "sites": [["Ba", "4a", 0, 0, 0], ["Pd", "4a", 0, 0, 0.4178], ["Te", "4a", 0, 0, 0.584]], "relaxed_in": "r²SCAN+rVV10", "starting_structure": "a calculated one from the Alexandria database"}, "values": {"host_band_gap_eV": 1.07, "stable_charges": [0, -1], "further_charges_may_be_stable": true, "transition_levels": [{"charges": "0/-1", "above_valence_band_eV": null, "below_conduction_band_eV": null}], "formation_energy_with_fermi_level_at_valence_band_top_eV": {"0": null, "-1": 1.1}, "formation_energy_with_fermi_level_in_mid_gap_eV": 0.57, "growth_for_these_energies": {"favours_the_defect": "most", "chemical_potentials_from_elements_at_0_K_eV": {"As": -1.68, "Te": -2.1}, "in_equilibrium_with": ["the phases into which the crystal would decompose, in its place", "elemental Pd", "solid BaTe from the Materials Project", "solid BaPd₃As (structure by analogy)"]}, "unpaired_electrons": {"0": 1, "-1": 0}}, "ground_state": {"method": "r²SCAN+rVV10", "program": "our DFT code", "energy_above_hull_meV_per_atom": 60, "magnetic_order": "none"}, "notes_on_the_results": {"notes": ["Aligned by the mean electrostatic potential, HSE06's valence-band top lies 0.31 eV below r²SCAN+rVV10's, and its conduction-band bottom 0.18 eV above r²SCAN+rVV10's, whose gap is 0.59 eV with the supercell's settings. These values leave out spin–orbit coupling, which hardly changes the ground state's gap. Unless it is said below, a deep level stays put while those edges move, so its depth changes by that edge's shift.", "At a charge of 0 the hole has a wide orbital made of the band's own states, so that hole's energy is counted from the valence-band top, and moves with it from r²SCAN to HSE06. It isn't clear whether one of its orbitals shifts with a band edge from r²SCAN to HSE06, which leaves its acceptor level (between 0.20 and 0.51 eV above the valence-band top) unsettled.", "At a charge of −1, it has 3 Pd at 2.52 to 2.58 Å, where Te had 3 Pd at 2.69 Å. At a charge of 0, with one unpaired electron and 45% of the atoms' spin on three Pd and one As, it has 3 Pd at 2.51 Å, where Te had 3 Pd at 2.69 Å.", "These energies put the crystal 60 meV per atom above its competing phases of other formulas, so it is taken as level with them, which narrows the chemical potentials' range or fixes them.", "At a charge of 0 the defect can capture an electron from the conduction-band bottom, which frees 0.87 eV. Its luminescence isn't settled, since its level (0/−1) turns on whether one of its orbitals moves with a band edge, which is in doubt, so these numbers are only for information. The atoms then move, by 1.7 amu^½ Å in mass-weighted distance, and give 0.09 eV to phonons, so the emission peaks at 0.78 eV. Of that relaxation, 0.05 eV is the correction for the cell's size, mostly for the ions' polarisation beyond it. The motion and its forces are only those within the cell. They relax too little within the cell for the phonons' energy to be told from noise, but by a classical estimate the band is 0.16 eV wide at half its height at 300 K. As it came, that energy is 12 meV, for a Huang–Rhys factor of 7.4, which is only for information. The two states' parabolas cross 1.7 eV up, which is the classical barrier to capture without light. Any error in HSE06's gap passes into these energies.", "These numbers aren't settled, and are only for information. With the Fermi level at the valence-band top, the formation energy came out at 0.90 eV at a charge of 0. Counted from the valence-band top, the runs put the level (0/−1) at 0.20 eV.", "No growth is in equilibrium with so unstable a crystal. Its own atoms' chemical potentials are on average 0.06 eV higher than those that are used, and one element's may be many times that, which would shift the formation energies, but not the levels.", "The remaining notes are on the crystal's structure and ground state.", "Another structure of this formula, one from Alexandria in space group P6_3/mmc, lies 11 meV per atom below the crystal."]}, "run_times": {"this_property": ["Our DFT code, r²SCAN single point, 2 runs (6 atoms): 8 s (75 k-points) and 12 s (243 k-points) on 4 vCPUs (AMD EPYC).", "Our DFT code, r²SCAN single point with band energies, 3 runs (6 atoms, 147 k-points): from 10 s (bands at 9 k-points) to 23 s (bands at 87 k-points) on 4 vCPUs, summing to 43 s.", "Our DFT code, HSE06 single point with band energies (6 atoms, 147 k-points, bands at 5 k-points): 2.5 min on 16 vCPUs (AMD EPYC).", "Our DFT code, HSE06 single point (6 atoms, 147 k-points): 64 s on 16 vCPUs (Intel Xeon).", "Our DFT code, r²SCAN DFPT Γ-point phonons, permittivity and Born charges with their ground state (6 atoms, 243 k-points, further k-points of its own for the field's response): 82 s on 16 vCPUs (AMD EPYC).", "pydefect, finite-size charge corrections, 10 runs: 2 to 3 s each on 4 vCPUs (AMD EPYC), summing to 22 s.", "Its runs, timed or not, include those on the perfect crystal, and any on an element, but not those behind its hull of competing phases."]}}